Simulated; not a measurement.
{"formula": "CaC2", "space_group": "R-3m", "property": "effective masses", "method": {"name": "r²SCAN without spin–orbit coupling or phonons, as the bare bands' conductivity masses, averaged over each edge's carriers at 300 K", "program": "The DFT code and BoltzTraP2 26.3.1", "known_error": "In our tests against HSE06 with spin–orbit coupling, r²SCAN's mean masses were 8% off for the electrons of 12 semiconductors and 13% off for the holes of nine, which were mostly too light."}, "notes": ["A carrier's mass is the harmonic mean over directions.", "The distance to the next band is the least at one k-point, among the states within 0.1 eV of the edge.", "Coordinates of k are in the reciprocal axes of the conventional cell.", "The remaining notes are on the crystal's structure and ground state.", "The gap in r²SCAN is typically 20 to 30% too narrow, by our tests."], "structure": {"cell": {"a": 3.862, "c": 11.784}, "sites": [["Ca", "3a", 0, 0, 0], ["C", "6c", 0, 0, 0.4471]], "relaxed_in": "r²SCAN", "starting_structure": "a calculated one from the Materials Project"}, "values": {"electron_mass_mₑ": 0.82, "electron_masses_by_direction_mₑ": {"in the ab plane": 0.74, "along c": 1.1}, "electron_density_of_states_mass_mₑ": 1.7, "effective_density_of_conduction_states_at_300_K_per_cm3": 5.7e+19, "conduction_bottom_at": "zone-boundary point k = (0, 0.5, 1)", "distance_to_the_next_conduction_band_eV": 1.33, "hole_mass_mₑ": 1.0, "hole_masses_by_direction_mₑ": {"in the ab plane": 1.7, "along c": 0.55}, "hole_density_of_states_mass_mₑ": 1.2, "effective_density_of_valence_states_at_300_K_per_cm3": 3.1e+19, "valence_top_at": "zone-boundary point k = (0, 0, 1.5)", "distance_to_the_next_valence_band_eV": 1.32}, "ground_state": {"method": "r²SCAN", "program": "dft", "energy_above_hull_meV_per_atom": 142, "magnetic_order": "none"}, "notes_on_the_results": {"notes": ["The remaining notes are on the crystal's structure and ground state.", "Another structure of this formula, one from the Materials Project in space group C2/c, lies 52 meV per atom below the crystal."]}, "run_times": {"this_property": ["r²SCAN single point with band energies, 5 runs (3 atoms, 196 k-points): from 2 s (bands at 146 k-points) to 4 s (bands at 320 k-points) on 4 vCPUs (AMD EPYC), summing to 15 s.", "BoltzTraP2, band interpolation and Boltzmann transport (3 atoms, 3 bands, 581 irreducible k-points): 13 s on 4 vCPUs (AMD EPYC).", "Together these used 1.9 vCPU-minutes."]}}